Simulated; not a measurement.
{"formula": "Ba4PuS6", "space_group": "R-3c", "property": "electric field gradients and quadrupole couplings", "method": {"name": "r²SCAN+rVV10", "program": "dft", "known_error": "In our tests on 74 crystals, none a known magnet or with a U, 83 quadrupole couplings lay typically 10% from the measured ones, but small ones can be far off, and in four salts with nearly degenerate d orbitals Fe's Mössbauer splittings were mostly 1.6 to 3 times too large."}, "notes": ["The gradients are for atoms at rest. Vzz is the tensor's principal value of largest size. A coupling is the size of eQVzz/h, for the isotope's tabulated quadrupole moment Q (Stone, IAEA, INDC(NDS)-0833, 2021). A site's number counts its element's sites in the structure's order.", "Spin–orbit coupling is left out, which can move the gradients at and beside Pu. In our tests it moved some heavy elements' by next to nothing, and Bi's in Bi₂Se₃ by over half.", "The gradients are those of the magnetic state, whose order, uneven filling of the orbitals or slight distortion can give a site a gradient or an asymmetry that the structure's symmetry forbids. Where it makes a site's atoms differ, the largest is given. An NQR line leaves out the hyperfine field of that order, which would split it.", "The remaining notes are on the crystal's structure and ground state.", "A partly filled 5f shell has several states in r²SCAN, and a calculation can end in one that is up to 0.1 eV per atom above the lowest, with another gap and another ranking of the magnetic orders.", "r²SCAN puts the filled 5f levels of plutonium too high and the empty ones too low, so the real gap may be much wider than r²SCAN's.", "r²SCAN+rVV10 can choose the wrong magnetic order, or give one to a crystal that really has none."], "caution": "Some of these results are doubtful; see the notes after them.", "values": {"sites": {"Ba1": {"Vzz_1e21_V_per_m2": -16.7, "asymmetry": 0.0, "isotope": "137Ba", "quadrupole_coupling_size_MHz": 95.4, "highest_NQR_line_MHz": 47.7}, "Ba2": {"Vzz_1e21_V_per_m2": -5.12, "asymmetry": 0.65, "isotope": "137Ba", "quadrupole_coupling_size_MHz": 29.2, "highest_NQR_line_MHz": 15.6}, "Pu": {"Vzz_1e21_V_per_m2": null}, "S": {"Vzz_1e21_V_per_m2": 0.72, "asymmetry": 0.88, "Vzz_axis": "at 69° to its shortest bond (to Pu)", "isotope": "33S", "quadrupole_coupling_size_MHz": 1.21, "highest_NQR_line_MHz": 0.681}}}, "structure": {"cell": {"a": 12.158, "c": 15.184}, "sites": [["Ba", "6a", 0, 0, 0.25], ["Ba", "18e", 0.3716, 0, 0.25], ["Pu", "6b", 0, 0, 0], ["S", "36f", 0.0267, 0.1914, 0.396]], "relaxed_in": "r²SCAN+rVV10", "starting_structure": "a guess, made by putting other elements into another crystal's structure, and relaxing or resizing it with learned potentials"}, "ground_state": {"method": "r²SCAN+rVV10", "program": "dft", "energy_above_hull_meV_per_atom": 0, "magnetic_order": "antiferromagnetic"}, "notes_on_the_results": {"notes": ["In 10²¹ V/m², Vzz comes out as −20.0 (asymmetry 0.00) at Pu. That isn't given as a value, since the f shell may be partly filled, and this calculation can't be relied on for which of its orbitals are filled.", "By Löwdin's projections, S's p orbital along the axis of Vzz holds 1.57 electrons, and the two across it 1.57 each on average. These counts move charge from anions to cations, so they compare only between sites with like neighbours, and to about 0.03 electron. In our tests an imbalance of under 0.2 electron followed the gradient poorly.", "Where the asymmetry is near 1, Vzz's sign and axis say little.", "The remaining notes are on the crystal's structure and ground state.", "The ground state's moments on plutonium are the spins alone, without the orbital moments that spin–orbit coupling brings. The real moments on plutonium, and their order, may be quite different, or they may vanish.", "The spins lie 7.5 Å or more apart and hardly couple, so they would be paramagnetic at all but the lowest temperatures."]}, "run_times": {"this_property": ["r²SCAN+rVV10 single point with electric field gradients (22 atoms, 54 k-points, spin-polarised): 72 s on 16 vCPUs (Intel Xeon).", "r²SCAN+rVV10 single point (22 atoms, 54 k-points, spin-polarised): 87 s on 16 vCPUs (Intel Xeon).", "Together these used 42 vCPU-minutes."]}}